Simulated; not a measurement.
{"formula": "NaYGeO4", "space_group": "Pnma", "property": "band gap under pressure", "method": {"name": "r²SCAN, from cells of slightly less and more volume with the shape and atoms relaxed, at 0 K", "program": "dft", "known_error": "In our tests of r²SCAN on nine mostly stiff crystals without moments, the gap's dE/d ln V was on average 1.0 eV from the measured one and its dE/dP 7 meV per GPa, though a soft crystal's error per GPa can be many times that."}, "notes": ["The remaining notes are on the crystal's structure and ground state.", "The gap in r²SCAN is typically 20 to 30% too narrow, by our tests."], "structure": {"cell": {"a": 11.407, "b": 6.445, "c": 5.262}, "sites": [["Na", "4a", 0, 0, 0], ["Y", "4c", 0.2226, 0.25, 0.4979], ["Ge", "4c", 0.4037, 0.25, 0.0569], ["O", "4c", 0.0461, 0.25, 0.3226], ["O", "4c", 0.3906, 0.25, 0.7297], ["O", "8d", 0.1726, 0.5423, 0.7098]], "relaxed_in": "r²SCAN", "starting_structure": "a calculated one from the Materials Project"}, "values": {"gap_slope_with_pressure_meV_per_GPa": 35.2, "gap_slope_with_log_volume_eV": -3.38, "least_direct_gap_slope_with_log_volume_eV": -3.81, "hydrostatic_bulk_modulus_GPa": 95.8}, "ground_state": {"method": "r²SCAN", "program": "dft", "energy_above_hull_meV_per_atom": 0, "band_gap_eV": 4.42, "magnetic_order": "none"}, "notes_on_the_results": {"notes": ["With 2% less and more volume (steps of 0.02 in ln V), and the shape and atoms relaxed, the pressure changes by +2.00 and −1.84 GPa, which is a bulk modulus of 95.8 GPa. Each 1% of volume changes a by 0.30%, b by 0.38% and c by 0.32%.", "The r²SCAN gap changes by +66 meV when squeezed and by −69 meV when stretched, so dE/d ln V is −3.38 eV and dE/dP is 35.2 meV per GPa.", "The least direct gap changes by +75 meV when squeezed and by −78 meV when stretched, so its dE/d ln V is −3.81 eV and its dE/dP is 39.8 meV per GPa."]}, "run_times": {"this_property": ["r²SCAN relaxation in a fixed cell, 6 runs (28 atoms, 108 k-points): from 12 s (1 step) to 35 s (5 steps) on 16 vCPUs (AMD EPYC), summing to 2.2 min.", "r²SCAN single point with band energies, 3 runs (28 atoms, 24 k-points, bands at 29 k-points): 8 to 11 s each on 16 vCPUs (AMD EPYC), summing to 30 s.", "Together these used 43 vCPU-minutes."]}}